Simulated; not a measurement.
{"formula": "WMo2Te2Se4", "space_group": "P3m1", "property": "Raman spectrum", "method": {"name": "harmonic modes at Γ, from force constants by displacements in r²SCAN+rVV10, and Born charges and Raman tensors by perturbation theory in r²SCAN, with Placzek's formula for a powder's areas at 532 nm and 300 K, off resonance", "program": "The DFT code, with our own scripts for the modes, their symmetries and their areas", "known_error": "In our tests on 40 insulators, half of 110 measured Raman lines were met within 1.4%, and nine in ten within 7%."}, "notes": ["Strongest means of largest area. Widths aren't calculated, and a narrow line may stand taller.", "Only a few kinds of bond are examined in naming a mode's motion, so it may also stretch others.", "Polar modes are given at their transverse frequencies, with only the Raman area that is scattered within about 15 cm⁻¹ of those. Their longitudinal and oblique waves scatter at other frequencies, and are left out of the lines, the total and the shares.", "Stability away from Γ wasn't calculated.", "The values leave out spin–orbit coupling.", "The remaining notes are on the crystal's structure and ground state.", "Without spin–orbit coupling, a narrow gap in r²SCAN+rVV10 of a compound of Sb, Te, Hg or Tl can be too wide as well as too narrow."], "caution": "Some of these results are doubtful; see the notes after them.", "values": {"lines_allowed_by_symmetry": 16, "strongest_line_cm-1": null, "strongest_line_percent_of_area": null, "strongest_line_efficiency_1e-9_per_cm_per_sr": null, "total_efficiency_1e-9_per_cm_per_sr": null, "lines": [{"frequency_cm-1": 4, "symmetry": "E", "area_percent_of_strongest": null, "kinetic_energy_and_motion": "Te 35%, W 28%, Se 24%"}, {"frequency_cm-1": 21, "symmetry": "E", "area_percent_of_strongest": null, "kinetic_energy_and_motion": "Se 51%, Mo 32%"}, {"frequency_cm-1": 28, "symmetry": "A1", "area_percent_of_strongest": null, "kinetic_energy_and_motion": "Te 37%, W 27%, Se 22%"}, {"frequency_cm-1": 36, "symmetry": "A1", "area_percent_of_strongest": null, "kinetic_energy_and_motion": "Se 52%, Mo 31%"}, {"frequency_cm-1": 120, "symmetry": "E", "area_percent_of_strongest": null, "kinetic_energy_and_motion": "Te 100%"}, {"frequency_cm-1": 165, "symmetry": "E", "area_percent_of_strongest": null, "kinetic_energy_and_motion": "Se 100%"}, {"frequency_cm-1": 171, "symmetry": "E", "area_percent_of_strongest": null, "kinetic_energy_and_motion": "Se 100%; stretches W–Se"}, {"frequency_cm-1": 177, "symmetry": "A1", "area_percent_of_strongest": null, "kinetic_energy_and_motion": "Te 100%"}, {"frequency_cm-1": 241, "symmetry": "E", "area_percent_of_strongest": null, "kinetic_energy_and_motion": "Se 53%, W 46%; stretches W–Se"}, {"frequency_cm-1": 242, "symmetry": "E", "area_percent_of_strongest": null, "kinetic_energy_and_motion": "Mo 72%, Te 27%"}, {"frequency_cm-1": 244, "symmetry": "A1", "area_percent_of_strongest": null, "kinetic_energy_and_motion": "Se 100%; stretches Mo–Se"}, {"frequency_cm-1": 251, "symmetry": "A1", "area_percent_of_strongest": null, "kinetic_energy_and_motion": "Se 100%; stretches W–Se"}, {"frequency_cm-1": 279, "symmetry": "E", "area_percent_of_strongest": null, "kinetic_energy_and_motion": "Mo 62%, Se 38%; stretches Mo–Se"}, {"frequency_cm-1": 297, "symmetry": "A1", "area_percent_of_strongest": null, "kinetic_energy_and_motion": "Mo 72%, Te 27%"}, {"frequency_cm-1": 302, "symmetry": "A1", "area_percent_of_strongest": null, "kinetic_energy_and_motion": "Se 54%, W 45%; stretches W–Se"}, {"frequency_cm-1": 347, "symmetry": "A1", "area_percent_of_strongest": null, "kinetic_energy_and_motion": "Mo 62%, Se 38%; stretches Mo–Se"}], "optical_modes_by_where_symmetry_allows_them": {"Raman and infrared": "8A1 + 8E"}, "mean_electronic_permittivity": 13.1}, "structure": {"cell": {"a": 3.375, "c": 20.889}, "sites": [["W", "1a", 0, 0, 0], ["Mo", "1a", 0, 0, 0.3604], ["Mo", "1b", "1/3", "2/3", 0.689], ["Te", "1b", "1/3", "2/3", 0.2714], ["Te", "1b", "1/3", "2/3", 0.4494], ["Se", "1a", 0, 0, 0.6107], ["Se", "1a", 0, 0, 0.7673], ["Se", "1b", "1/3", "2/3", 0.0785], ["Se", "1b", "1/3", "2/3", 0.9215]], "relaxed_in": "r²SCAN+rVV10", "starting_structure": "a calculated one from the Alexandria database"}, "ground_state": {"method": "r²SCAN+rVV10", "program": "dft", "energy_above_hull_meV_per_atom": 39, "magnetic_order": "none"}, "notes_on_the_results": {"notes": ["In r²SCAN+rVV10 the least direct gap is only 0.68 eV, under our limit of 0.7 eV, below which a response of third order depends strongly on the gap, and may not be converged. So the lines' areas are unsettled, and nothing that rests on them counts as a value.", "Its lines under 50 cm⁻¹ aren't counted among the strongest, in the shares or in the efficiencies. They lie close to the laser's own line, and their areas go nearly as the inverse square of an unsure frequency. As calculated, and in percent of the strongest line above 50 cm⁻¹, those areas are 19 at 4, 4 at 21, 3 at 28 and under 1 at 36 cm⁻¹.", "By the unsettled areas, the line of largest area above 50 cm⁻¹, at 177 cm⁻¹ and of symmetry A1, has an efficiency of 8626 × 10⁻⁹ per cm and steradian, and 77% of the area of all the transverse lines above 50 cm⁻¹. Together, they have 11135 × 10⁻⁹ per cm and steradian.", "In the vibration at 177 cm⁻¹, with the largest move of an atom taken as 0.1 Å, the first-order changes of length include +0.07 Å for Mo–Te (2.69 Å long).", "For the three strongest lines above 50 cm⁻¹ by the unsettled areas, the sites with at least 15% of the kinetic energy are: Te2 (50%) and Te1 (50%) in the A1 line at 177 cm⁻¹; Se4 (49%) and Se3 (49%) in the A1 line at 251 cm⁻¹; Mo2 (62%), Se2 (19%) and Se1 (19%) in the E line at 279 cm⁻¹. An element's sites are numbered in the structure's order.", "With a least direct gap of only 0.68 eV in r²SCAN+rVV10, the Raman strengths are rough, and in our test a gap of 1.2 eV gave ZnO the wrong strongest line. They grow fast as a gap narrows, so any error in the gap shows in them, and a laser of 2.33 eV that is near the real gap, or above it, gives other strengths, by resonance.", "The lowest frequency is too near zero to tell whether the crystal would distort, since for such a vibration a real one under 20 cm⁻¹ can't be told from an imaginary one.", "The remaining notes are on the crystal's structure and ground state.", "In a separate calculation of its elastic constants at 0 K, a strain lowered the structure's energy, so it came out mechanically unstable. These values are for it undistorted."]}, "run_times": {"this_property": ["r²SCAN+rVV10 finite-difference Γ-point phonons with their ground state (9 atoms, 242 k-points): 2.7 min on 16 vCPUs (Intel Xeon).", "r²SCAN DFPT permittivity and Born charges with their ground state (9 atoms, 242 k-points, further k-points of its own for the field's response): 69 s on 16 vCPUs (Intel Xeon).", "r²SCAN DFPT Raman tensors and χ⁽²⁾ with their ground state (9 atoms, 98 k-points, 588-point k-mesh for the density and further k-points of its own for the field's response): 20 min on 16 vCPUs (Intel Xeon).", "Together these used 6.4 vCPU-hours."]}}